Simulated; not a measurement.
{"formula": "Pd5AuSn4", "space_group": "Immm", "property": "plasma frequency and Fermi velocity", "method": {"name": "r²SCAN", "program": "The DFT code and BoltzTraP2 26.3.1", "known_error": "In our tests on 28 metals, its plasma frequencies missed the measured ones by 13% in the median and were mostly too high, most of all in the magnets Fe and FeSn, at 1.7 and 2.6 times the measured."}, "notes": ["BoltzTraP2 interpolated the bands from 3534 irreducible k-points. The sums over the Fermi surface are at 300 K, without spin–orbit coupling. The plasma frequency is Drude's, unscreened. All electrons are taken to have one mean free path λ, which isn't calculated. Correlations that make electrons heavier are left out."], "values": {"plasma_frequency_eV": 5.38, "rms_fermi_velocity_1e5_m_per_s": 7.79, "resistivity_times_mean_free_path_1e-16_ohm_m2": 14.0, "lowest_plasma_frequency_eV": 4.29, "highest_plasma_frequency_eV": 6.27, "resistivity_times_mean_free_path_along_best_axis_1e-16_ohm_m2": 10.6, "resistivity_times_mean_free_path_along_worst_axis_1e-16_ohm_m2": 20.4}, "structure": {"cell": {"a": 3.613, "b": 8.492, "c": 12.525}, "sites": [["Pd", "2a", 0, 0, 0], ["Pd", "8l", 0, 0.216, 0.1638], ["Au", "2d", 0.5, 0, 0.5], ["Sn", "4h", 0, 0.2562, 0.5], ["Sn", "4j", 0.5, 0, 0.24]], "relaxed_in": "r²SCAN", "starting_structure": "a calculated one from the Alexandria database"}, "ground_state": {"method": "r²SCAN", "program": "dft", "energy_above_hull_meV_per_atom": 90, "magnetic_order": "none"}, "notes_on_the_results": {"notes": ["The plasma frequency is 6.27 eV along a, 5.40 along b and 4.29 along c, with a root mean square of 5.38. On their own k-mesh, these sums have 0.35 states per eV and atom at the Fermi level.", "The resistivity times λ is 10.6 × 10⁻¹⁶ Ω m² along a, 14.1 along b and 20.4 along c, with a harmonic mean of 14.0."]}, "run_times": {"this_property": ["r²SCAN single point with band energies, 13 runs (10 atoms, 288 k-points): from 13 s (bands at 78 k-points) to 52 s (bands at 320 k-points) on 16 vCPUs, summing to 6.5 min.", "BoltzTraP2, band interpolation and Boltzmann transport, 4 runs (10 atoms, 5 bands): from 10 s (78 irreducible k-points) to 21 s (1,272 irreducible k-points) on 4 vCPUs (Intel Xeon), summing to 59 s.", "BoltzTraP2, band interpolation and Boltzmann transport (10 atoms, 5 bands, 3,534 irreducible k-points): 50 s on 32 vCPUs (Intel Xeon).", "Together these used 2.3 vCPU-hours."]}}